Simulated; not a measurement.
{"formula": "Cs2CaV2O7", "space_group": "P2_1/c", "property": "refractive index and optical absorption", "method": {"name": "r²SCAN by independent particles, moved to HSE06's gap, without excitons, local fields, phonons or spin–orbit coupling", "program": "dft", "known_error": "In our tests on 54 crystals with direct gaps over 1.2 eV, it missed the refractive index measured below the gap by 3% on average, while Abbe numbers were about a quarter too high, and absorption near the edge was often only half the measured."}, "notes": ["The onsets share the error of HSE06's gap. In our tests on 35 oxides of early transition metals to which it gave over 4 eV, HSE06's gap was always wider than the measured one, mostly an edge of absorption, by 1.0 eV on average.", "The remaining notes are on the crystal's structure and ground state.", "In a chromate or an alkali metal's vanadate, the gap in r²SCAN can be too wide, as four were by 15 to 23% in our tests."], "structure": {"cell": {"a": 10.603, "b": 6.117, "c": 15.346, "beta": 117.21}, "sites": [["Cs", "4e", 0.0079, 0.2288, 0.1428], ["Cs", "4e", 0.4653, 0.2273, 0.3266], ["Ca", "4e", 0.2651, 0.2428, 0.5165], ["V", "4e", 0.1648, 0.7374, 0.1339], ["V", "4e", 0.3303, 0.7311, 0.3788], ["O", "4e", 0.0129, 0.2151, 0.431], ["O", "4e", 0.1984, 0.6928, 0.7569], ["O", "4e", 0.2269, 0.5541, 0.5928], ["O", "4e", 0.2457, 0.0002, 0.6331], ["O", "4e", 0.2846, 0.0166, 0.9042], ["O", "4e", 0.3201, 0.5735, 0.9521], ["O", "4e", 0.4906, 0.7222, 0.3807]], "relaxed_in": "r²SCAN", "starting_structure": "a calculated one from the Materials Project"}, "values": {"refractive_index_at_long_wavelengths": 1.83, "electronic_permittivity": 3.36, "refractive_index_at_589_nm": 1.87, "refractive_index_at_589_nm_by_polarisation": {"perpendicular to the ab plane": 1.8, "along a": 1.9, "along b": 1.91}, "birefringence_at_long_wavelengths": 0.096, "birefringence_at_589_nm": 0.102, "abbe_number": 30, "onset_of_direct_absorption_at_1_per_μm_eV": 5.2, "onset_above_band_gap_eV": 0.11, "onset_of_direct_absorption_at_10_per_μm_eV": 5.29, "direct_absorption_at_589_nm_per_μm": 0, "efficiency_of_an_ideal_solar_cell_0.5_μm_thick_by_direct_absorption_percent": 0.0}, "ground_state": {"method": "r²SCAN", "program": "dft", "energy_above_hull_meV_per_atom": 0, "magnetic_order": "none"}, "notes_on_the_results": {"notes": ["Every transition is moved up by 1.23 eV, which makes the least direct gap 5.09 eV, as in HSE06. That is also its band gap.", "The transition across r²SCAN's least direct gap, at Γ, is forbidden or nearly so: its Kane energy 2|p|²/m is under 0.01 eV. The first transition at that point whose mean Kane energy is 1 eV or more lies 0.43 eV higher.", "The polarisations' onsets lie close together: their spread, from where one reaches 1 per μm to where all do, is 0.03 eV.", "Up to 12 eV, the mean ε₂, smoothed by 0.1 eV, has 6 peaks, of which the lowest in energy and the most prominent are 3.8 at 5.6 eV, 3.6 at 6.5 eV, 3.8 at 8.3 eV and 4.4 at 9.3 eV."]}, "run_times": {"this_property": ["HSE06 single point with band energies (48 atoms, 9 k-points, bands at 9 k-points): 53 s on 32 vCPUs (AMD EPYC).", "r²SCAN single point with independent-particle optics (48 atoms, 24 k-points, 12-point k-mesh for the optics, 425 bands, k·p interpolation between the k-points): 2.4 min on 16 vCPUs (AMD EPYC).", "r²SCAN single point with independent-particle optics (48 atoms, 24 k-points, 1 k-point for the optics, 153 empty bands): 46 s on 16 vCPUs (AMD EPYC).", "Together these used 78 vCPU-minutes."]}}